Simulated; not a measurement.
{"formula": "Bi(SO4)F", "space_group": "C2/m", "property": "refractive index and optical absorption", "method": {"name": "r²SCAN by independent particles, moved to HSE06's gap, without excitons, local fields, phonons or spin–orbit coupling", "program": "dft", "known_error": "In our tests on 54 crystals with direct gaps over 1.2 eV, it missed the refractive index measured below the gap by 3% on average, while Abbe numbers were about a quarter too high, and absorption near the edge was often only half the measured."}, "notes": ["If p, d or f levels of Bi form a band edge, spin–orbit coupling mixes them, which can shrink the spread between polarisations.", "The onsets share the error of HSE06's gap. In our tests on 56 compounds of Tl, Pb or Bi, HSE06 without spin–orbit coupling missed the measured gap by 0.5 eV on average, and was usually too wide.", "Coordinates of k are in the reciprocal axes of the conventional cell.", "The remaining notes are on the crystal's structure and ground state.", "With spin–orbit coupling a gap in r²SCAN is usually too narrow, so it needn't be nearer the real one than the gap without."], "caution": "Some of these results are doubtful; see the notes after them.", "values": {"refractive_index_at_long_wavelengths": 1.77, "electronic_permittivity": 3.14, "refractive_index_at_589_nm": 1.8, "refractive_index_at_589_nm_by_polarisation": {"nearly perpendicular to the bc plane": 1.77, "at 10° from c": 1.81, "along b": 1.81}, "birefringence_at_long_wavelengths": 0.033, "birefringence_at_589_nm": 0.039, "abbe_number": 41, "onset_of_direct_absorption_at_1_per_μm_eV": 5.7, "onset_above_band_gap_eV": 0.03, "onset_of_direct_absorption_at_10_per_μm_eV": 6.16, "direct_absorption_at_589_nm_per_μm": 0, "efficiency_of_an_ideal_solar_cell_0.5_μm_thick_by_direct_absorption_percent": 0.0}, "structure": {"cell": {"a": 9.209, "b": 7.071, "c": 6.586, "beta": 106.52}, "sites": [["Bi", "4i", 0.2072, 0, 0.1424], ["S", "4i", 0.3479, 0, 0.7253], ["O", "4i", 0.2408, 0, 0.5124], ["O", "4i", 0.4957, 0, 0.2784], ["O", "8j", 0.1849, 0.3339, 0.1517], ["F", "4i", 0.0233, 0, 0.8226]], "relaxed_in": "r²SCAN", "starting_structure": "a calculated one from the Alexandria database"}, "ground_state": {"method": "r²SCAN", "program": "dft", "energy_above_hull_meV_per_atom": 12, "magnetic_order": "none"}, "notes_on_the_results": {"notes": ["Every transition is moved up by 0.89 eV, which makes the least direct gap 5.69 eV, as in HSE06. That is also its band gap, to within 0.02 eV.", "The transition across r²SCAN's least direct gap, at a point near k = (0.03, 0.44, −0.49), is allowed: its Kane energy 2|p|²/m is 1.35 eV, as a mean over polarisations.", "Some polarisation reaches 1 per μm at 5.69 eV, and at 6.03 eV all of them do, a spread of 0.34 eV. The first polarisation lies along b and the last nearly perpendicular to the ab plane, 90° apart.", "Up to 13 eV, the mean ε₂, smoothed, has peaks of 3.9 at 6.8 eV, 4.7 at 8.3 eV and 2.4 at 11.2 eV.", "Spin–orbit coupling, which is left out, narrows the least direct gap by 0.92 eV, and may move the onsets by as much.", "The remaining notes are on the crystal's structure and ground state.", "Another structure of this formula, one built by analogy with a form of YSO₄F, in space group Pnma, lies 9 meV per atom below the crystal.", "Without spin–orbit coupling, a wide gap in r²SCAN of an oxide of Bi is typically within about 10% of the measured edge of absorption."]}, "run_times": {"this_property": ["HSE06 single point with band energies (14 atoms, 30 k-points, bands at 7 k-points): 19 s on 16 vCPUs (AMD EPYC).", "r²SCAN single point with independent-particle optics, 2 runs (14 atoms, 84 k-points): 20 s (1 k-point for the optics, 28 empty bands) and 3.5 min (44 empty bands) on 4 vCPUs (AMD EPYC).", "Together these used 20 vCPU-minutes."]}}